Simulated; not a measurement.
{"formula": "CaRhAu", "space_group": "Imma", "property": "Bader charges", "method": {"name": "r²SCAN, with Bader's analysis of the density", "program": "our DFT code", "known_error": "In our tests on over 100 crystals, our DFT code's and VASP's mean charges of an element differed by 0.01 e in the median, and by about 0.3 e at most, in perchlorates, where our DFT code's match a calculation with all the electrons."}, "notes": ["A Bader charge is not an oxidation state: in a salt it's usually smaller, and in an alloy it also counts how the atoms share the space.", "Our own script averages the atoms' charges, and gives any maximum of the density on a bond between two like atoms of a non-metal or metalloid to those atoms.", "Electrons between the atoms, as in an electride, count as an atom's unless the density has a maximum there.", "The values leave out spin–orbit coupling."], "values": {"mean_charges_e": {"Ca": 1.38, "Rh": -0.61, "Au": -0.77}, "mean_basin_volumes_Å3": {"Ca": 13.4, "Rh": 21.1, "Au": 23.1}}, "structure": {"cell": {"a": 5.415, "b": 5.561, "c": 7.647}, "sites": [["Ca", "4e", 0, 0.25, 0.6172], ["Rh", "4c", 0.25, 0.25, 0.25], ["Au", "4a", 0, 0, 0]], "relaxed_in": "r²SCAN", "starting_structure": "a calculated one, made by putting other elements into a structure from the Materials Project or the Crystallography Open Database and relaxing it with the learned potential PET-OMat"}, "ground_state": {"method": "r²SCAN", "program": "our DFT code", "energy_above_hull_meV_per_atom": 21, "magnetic_order": "none"}, "run_times": {"this_property": ["Our DFT code, r²SCAN single point with Bader charges (6 atoms, 9×9×9 k-mesh): 18 s on 4 vCPUs (AMD EPYC)."]}}